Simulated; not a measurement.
{"formula": "YZrRh", "space_group": "Pmmn", "property": "optical response and colour of a metal", "method": {"name": "r²SCAN", "program": "dft", "known_error": "In our tests on 21 metals, its reflectance near 633 nm missed the measured one by 4 percentage points in the median, but by 19 to 28 in copper, TiN and AuAl₂, and in an earlier test by 38 in VN."}, "notes": ["The spectrum is that of independent particles, without local fields or spin–orbit coupling. The free electrons' damping isn't calculated, but taken as 0.1 eV. The transitions between bands are smeared by 0.1 eV, and their lifetimes, which would smooth peaks and dips, are left out.", "A reflectance is a flat surface's at normal incidence, and the colour is that of its mirror reflection in daylight. They and ε are means over polarisations. The film is free-standing and has that mean ε, and the sunlight is AM1.5G. The sphere is far smaller than the wavelength, and a value for a range is a mean over photon energy.", "The lowest plasmon is taken as the first energy at which ε₁ rises through zero with an ε₂ under 2, or under 5 if that zero is sharp. The strongest peak of energy loss can lie far higher. Over 8 eV ε₁ often grazes zero, so the plasmon can be many eV wide, and another zero could have counted. Its energy hasn't been tested against measurement."], "caution": "The crystal's structure or ground state is in some doubt; see the notes after the results.", "structure": {"origin_choice": 2, "cell": {"a": 3.602, "b": 4.867, "c": 7.648}, "sites": [["Y", "2a", 0.25, 0.25, 0.143], ["Zr", "2b", 0.25, 0.75, 0.4684], ["Rh", "2a", 0.25, 0.25, 0.7755]], "relaxed_in": "r²SCAN", "starting_structure": "a calculated one from the Alexandria database"}, "values": {"unscreened_plasma_energy_of_free_electrons_eV": 3.56, "least_unscreened_plasma_energy_over_polarisations_eV": 1.68, "polarisation_of_plasmon_and_onset": "along a", "lowest_plasmon_eV": 11.92, "interband_onset_eV": null, "reflectance_percent": {"450 nm": 49, "550 nm": 49, "633 nm": 59, "650 nm": 59}, "permittivity_at_633_nm": {"ε1": -4.3, "ε2": 19}, "interband_ε2": {"0.5 eV": 57, "0.75 eV": 43, "1 eV": 31, "1.25 eV": 25, "1.5 eV": 27, "2 eV": 18, "3 eV": 16, "5 eV": 9.0}, "plasmonic_quality_−ε1/ε2_at_633_nm": 0.22, "colour_CIELAB": {"L*": 76, "a*": 6, "b*": 1, "C*": 6}, "sunlight_absorbed_by_an_opaque_piece_percent": 42, "daylight_through_a_10_nm_film_percent": 28, "width_of_hyperbolic_range_eV": 0.0, "absorption_of_a_small_sphere_in_water_um2_per_um3": {"400 to 700 nm": 16, "700 to 1350 nm": 5.2}, "mean_interband_ε2_from_800_to_2500_nm": 35}, "ground_state": {"method": "r²SCAN", "program": "dft", "energy_above_hull_meV_per_atom": 85, "magnetic_order": "none"}, "notes_on_the_results": {"notes": ["The free electrons' plasma energy is 3.56 eV (4.3 along a, 4.1 along b and 1.7 along c). The plasmon is given for light polarised along a, where the crystal conducts best. That polarisation's ε₁ first rises through zero at 3.20 eV, but with an ε₂ of 12 that is too damped to count as a plasmon. The lowest zero that is sharp, or has little loss, is the plasmon at 11.92 eV.", "For light polarised along a, the ε₂ of the transitions between bands is already over 1 at 0.3 eV, the lowest energy that is looked at, so no onset is given. A clear window, in which it stays under 1 just above the plasmon, is looked for only where the plasmon lies under 5 eV.", "At 633 nm, depending on the polarisation, it reflects 60% along a, 59% along b and 56% along c, a contrast of 4 points.", "The absorption of a small sphere of it in water has no strong, clear peak between 0.5 and 5 eV, but rises to 59 μm² per μm³ by 5 eV. The sphere's plasmon needs ε₁ near −3.5 and a small ε₂.", "From 0.3 eV, the lowest energy that is looked at, to 1.90 eV, ε₁ is negative for one polarisation and positive for another, and that is the widest of several such stretches. But to count as hyperbolic it has to be larger in size than ε₂ in both, and no such range is 0.05 eV wide. Within that stretch it comes nearest at 0.44 eV, where ε is −90 + 78i along a, −73 + 90i along b and 38 + 60i along c.", "The remaining notes are on the crystal's structure and ground state.", "The crystal lies 85 meV per atom above another structure of this formula, one built by analogy with a form of YRhGe, in space group Pnma."]}, "run_times": {"this_property": ["r²SCAN single point with independent-particle optics (6 atoms, 432 k-points, 216-point k-mesh for the optics, 111 bands, k·p interpolation between the k-points): 78 s on 4 vCPUs (Intel Xeon)."]}}